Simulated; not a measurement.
{"material": "amorphous Hf₆₀Al₄₀ oxide", "family": "amorphous high-κ oxides", "design": {"base": "Hf", "second": "Al", "second_percent": 40, "third": null, "third_percent": 0, "fourth": null, "fourth_percent": 0, "nitrogen": 0}, "nominal_atomic_percent": {"Al": 14.29, "Hf": 21.43, "O": 64.29}, "method": "One cell of this glass, which learned potentials quenched from the melt and DFT then relaxed. One cell's values scatter about the glass's. Springs kept the hot anions from pairing. So fast a quench leaves more disorder than a real glass has, and the composition may really crystallise or unmix. VASP then calculated the cells in r²SCAN+rVV10 at one k-point, without spin. A cell counts as relaxed if no force is over 0.15 eV/Å. A learned potential proposes how the ions follow a strain or a field, and directions in which it slides are pinned. That can leave one cell's modulus a fifth too high. The moduli are Voigt's averages, an upper bound. Neighbours are counted within 1.32 times the cation's usual distance to its three nearest anions, and their means are over the cations. The mean bond length averages each kind of bond's median. The formation energy is from the elements' crystals and molecules, whose runs had their own cutoff and k-meshes, with no correction. The electrons' responses are plain r²SCAN's. The spectrum is of independent electrons on a finer mesh, with the empty bands raised by HSE06's shift. Tauc's line is fitted where α is 30,000 to 200,000 per cm, and no gap is given where it ends well below the cells' lowest transitions. The index is at 633 nm, from ε∞ in a finite field, with that spectrum's dispersion.", "check_against_measurements": {"summary": "Against measurements on dense films and bulk glasses of oxides and oxynitrides, this method's mean error, and its root-mean-square error in a change, were: density 1% low and 5% (45 cases); Young's modulus 18% low and 21% (29 cases); index 1% high and 3% (34 cases); dielectric constant κ 3% low and 37% (76 cases); Tauc gap 13% low and 23% (31 cases, and 1 with no value). Over amorphous materials of all sorts, they were 1% high and 2% for 50 bond lengths, and 1% high and 13% for 53 coordination numbers. No formation energy or thermal conductivity was compared.", "properties": {"density": {"bar": "met", "least_change_taken_as_resolved": "12%"}, "Young's modulus": {"bar": "missed, with an error in a change of 21% (23% among films), against a bar of 11% and 64% for predicting no change", "least_change_taken_as_resolved": "26%"}, "refractive index": {"bar": "missed, with an error in a change of 4.1% among films, against a bar of 3.5% and 19% for predicting no change", "least_change_taken_as_resolved": "7%"}, "dielectric constant κ": {"bar": "missed, with an error in a change of 37% (45% among films), against a bar of 15% and 90% for predicting no change", "least_change_taken_as_resolved": "57%"}, "Tauc gap": {"bar": "missed, with an error in a change of 23%, against a bar of 9% and 39% for predicting no change", "least_change_taken_as_resolved": "26%"}, "mean bond length": {"bar": "missed, with an error in a change of 2.7% among films, against a bar of 2% and 22% for predicting no change", "least_change_taken_as_resolved": "4%"}, "mean coordination number": {"bar": "missed, with an error in a change of 13% (15% among films), against a bar of 10% and 69% for predicting no change", "least_change_taken_as_resolved": "17%"}}}, "atoms_in_the_cell": {"Al": 14, "Hf": 21, "O": 63}, "density_g_per_cm3": 7.786, "youngs_modulus_gpa": 153.607, "mean_coordination": 5.829, "mean_bond_length_angstrom": 2.013, "formation_energy_ev_per_atom": -3.525, "static_dielectric_constant": 20.276, "refractive_index": 2.002, "tauc_gap_ev": 5.435, "bulk_modulus_gpa": 123.101, "shear_modulus_gpa": 59.444, "electronic_dielectric_constant": 3.906, "hse06_gap_between_levels_at_gamma_ev": 5.005, "failures": [], "structure_from_the_learned_potential": {"cubic_cell_side_angstrom": 10.36, "positions_angstrom": {"Al": [[5.457, 0.363, 8.744], [0.213, 9.873, 6.297], [1.035, 8.056, 9.247], [2.421, 0.472, 8.689], [3.254, 6.816, 0.507], [2.97, 9.145, 6.799], [5.167, 0.365, 1.617], [9.878, 5.245, 9.206], [0.375, 2.987, 0.521], [3.729, 1.528, 4.138], [9.156, 3.718, 2.855], [0.87, 1.205, 3.37], [2.246, 5.977, 7.856], [3.062, 1.531, 0.775]], "Hf": [[7.865, 1.718, 0.509], [7.658, 6.346, 4.335], [3.903, 3.738, 9.21], [8.21, 9.267, 8.176], [1.954, 3.535, 5.892], [5.387, 7.25, 8.055], [8.719, 1.595, 5.072], [6.085, 3.575, 2.661], [8.006, 9.023, 2.79], [0.141, 6.999, 5.482], [4.515, 5.803, 5.229], [5.537, 2.214, 6.411], [0.009, 6.555, 1.84], [2.457, 8.629, 3.517], [7.235, 4.909, 7.139], [5.659, 9.666, 5.163], [7.049, 6.02, 0.033], [0.14, 10.101, 0.777], [9.437, 2.445, 8.035], [2.766, 4.183, 2.561], [5.242, 7.375, 2.372]], "O": [[3.098, 5.643, 9.515], [2.652, 4.027, 7.687], [6.042, 9.344, 2.093], [3.862, 6.156, 7.02], [9.137, 5.416, 3.132], [5.765, 5.127, 8.661], [1.145, 7.006, 3.519], [3.535, 10.029, 4.722], [1.252, 5.558, 6.253], [8.491, 4.253, 8.6], [3.604, 3.273, 0.867], [7.357, 0.785, 9.199], [7.263, 7.083, 1.83], [3.578, 2.263, 5.92], [0.518, 6.457, 8.497], [2.553, 2.012, 9.452], [0.406, 3.734, 9.295], [7.678, 3.234, 3.798], [4.357, 3.138, 3.35], [1.727, 9.777, 9.948], [1.14, 9.935, 2.635], [2.452, 7.92, 8.123], [7.769, 2.766, 6.637], [3.662, 0.842, 2.368], [5.909, 5.535, 3.514], [9.638, 8.409, 1.648], [9.053, 3.198, 1.183], [9.728, 8.96, 9.433], [5.712, 4.154, 5.928], [7.75, 0.018, 4.348], [4.562, 0.56, 0.008], [6.207, 9.023, 8.73], [3.712, 5.771, 1.914], [6.521, 8.085, 4.093], [4.041, 7.405, 4.093], [9.839, 1.451, 9.876], [4.669, 8.479, 6.492], [0.136, 2.778, 6.422], [9.543, 8.437, 6.719], [3.484, 8.286, 1.747], [1.553, 0.034, 7.253], [1.248, 1.679, 1.409], [5.173, 7.048, 0.113], [6.567, 4.286, 0.866], [7.494, 6.929, 8.49], [2.073, 2.333, 3.966], [8.759, 5.675, 5.891], [9.032, 7.783, 4.128], [9.138, 5.92, 0.278], [9.168, 0.537, 7.101], [6.301, 1.727, 1.74], [9.931, 2.388, 3.598], [3.891, 10.322, 7.929], [5.49, 1.248, 4.554], [1.571, 8.521, 5.582], [0.057, 0.421, 4.822], [5.214, 2.317, 8.401], [2.9, 4.796, 4.527], [6.345, 6.546, 6.178], [8.652, 0.327, 1.64], [0.907, 4.407, 1.714], [6.344, 0.29, 6.788], [1.444, 7.22, 0.495]]}}, "structure_relaxed_by_dft": {"cubic_cell_side_angstrom": 10.307, "positions_angstrom": {"Al": [[5.439, 0.362, 8.752], [0.205, 9.812, 6.272], [1.063, 8.07, 9.189], [2.435, 0.507, 8.638], [3.213, 6.802, 0.519], [2.99, 9.162, 6.705], [5.114, 0.302, 1.626], [9.838, 5.258, 9.121], [0.408, 2.995, 0.472], [3.694, 1.507, 4.173], [9.085, 3.682, 2.845], [0.849, 1.189, 3.343], [2.239, 5.948, 7.804], [3.032, 1.506, 0.8]], "Hf": [[7.763, 1.833, 0.504], [7.615, 6.301, 4.286], [3.908, 3.738, 9.185], [8.115, 9.266, 8.102], [1.928, 3.509, 5.866], [5.291, 7.204, 8.075], [8.682, 1.594, 5.066], [6.012, 3.51, 2.646], [7.98, 9.015, 2.753], [0.125, 6.958, 5.438], [4.493, 5.744, 5.183], [5.51, 2.158, 6.423], [10.297, 6.551, 1.837], [2.454, 8.597, 3.492], [7.179, 4.884, 7.086], [5.672, 9.572, 5.154], [7.042, 5.905, 0.005], [0.096, 10.089, 0.736], [9.375, 2.454, 7.996], [2.735, 4.158, 2.555], [5.234, 7.303, 2.335]], "O": [[3.086, 5.638, 9.467], [2.667, 4.005, 7.648], [6.043, 9.246, 2.022], [3.832, 6.127, 6.961], [9.147, 5.361, 3.149], [5.697, 5.065, 8.627], [1.174, 6.976, 3.486], [3.483, 9.967, 4.806], [1.229, 5.512, 6.225], [8.41, 4.268, 8.596], [3.665, 3.231, 0.911], [7.323, 0.791, 9.179], [7.242, 6.941, 1.824], [3.556, 2.247, 5.919], [0.528, 6.481, 8.423], [2.526, 2.04, 9.434], [0.406, 3.747, 9.183], [7.611, 3.207, 3.784], [4.313, 3.106, 3.403], [1.738, 9.771, 9.902], [1.106, 9.869, 2.612], [2.515, 7.922, 8.094], [7.706, 2.759, 6.624], [3.626, 0.787, 2.41], [5.868, 5.472, 3.473], [9.551, 8.394, 1.574], [9.063, 3.205, 1.175], [9.695, 8.963, 9.329], [5.65, 4.096, 5.912], [7.715, 0.001, 4.327], [4.494, 0.527, 0.028], [6.144, 8.967, 8.742], [3.696, 5.741, 1.91], [6.515, 8.035, 4.041], [4.049, 7.393, 4.073], [9.777, 1.492, 9.82], [4.68, 8.435, 6.49], [0.098, 2.77, 6.355], [9.421, 8.406, 6.641], [3.479, 8.259, 1.719], [1.544, 0.048, 7.223], [1.243, 1.692, 1.418], [5.165, 6.974, 0.116], [6.624, 4.093, 0.802], [7.403, 6.855, 8.44], [2.045, 2.312, 3.967], [8.715, 5.631, 5.858], [9.018, 7.718, 4.042], [9.106, 5.905, 0.256], [9.135, 0.559, 7.069], [6.238, 1.657, 1.773], [9.872, 2.371, 3.581], [3.911, 0.062, 7.829], [5.457, 1.201, 4.57], [1.534, 8.477, 5.569], [0.052, 0.41, 4.798], [5.23, 2.302, 8.414], [2.842, 4.787, 4.499], [6.301, 6.491, 6.101], [8.595, 0.405, 1.63], [0.95, 4.431, 1.622], [6.423, 0.236, 6.774], [1.423, 7.214, 0.49]]}}, "run_times": ["melt and quench on the learned potential PET-MAD-S 1.6 (with VASP's single points, to correct its pressure), 6 runs (98 atoms): 2,858 to 6,653 s each on 4 vCPUs (Intel Xeon).", "r²SCAN+rVV10 relaxation in VASP, 6 runs (98 atoms): 214 to 661 s each on 16 vCPUs (AMD EPYC).", "r²SCAN response to a field in VASP, 4 runs (98 atoms): 679 to 1,052 s each on 16 vCPUs (AMD EPYC).", "r²SCAN+rVV10 force constants in VASP, 4 runs (98 atoms): 502 to 835 s each on 16 vCPUs (AMD EPYC, Intel Xeon).", "r²SCAN+rVV10 elastic constants in VASP, 6 runs (98 atoms): 695 to 1,379 s each on 16 vCPUs (AMD EPYC, Intel Xeon).", "HSE06 levels in VASP, 4 runs (98 atoms): 125 to 181 s each on 16 vCPUs (AMD EPYC).", "r²SCAN optical spectrum in VASP, 4 runs (98 atoms): 430 to 531 s each on 16 vCPUs (AMD EPYC)."]}